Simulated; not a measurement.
{"step": "HMe-amd* → Me-amd* + H*", "abbreviations": {"HMe-amd": "N,N'-dimethylacetamidine, C4H10N2", "Me-amd": "N,N'-dimethylacetamidinate, C4H9N2"}, "face": "CsCl-type RuSi(110)", "about": "Part of a network of reactions for the thermal atomic layer deposition of RuSi on itself. The slab was cut from the crystal at rev-vdW-DF2's lattice (a = 2.931 Å), and is 6.3 Å thick, with its lowest 50% of atoms held and Ru and Si outermost. In rev-vdW-DF2 it had the lowest surface energy of 8 endings of 5 low-index faces that aren't polar, each in its smallest cell, at chemical potentials midway between those of the film's equilibria with its two neighbouring solids. In rev-vdW-DF2's tests of this slab with Cl, CO and an adatom, a finer k-mesh than the energies' moved an energy of adsorption by up to 0.03 eV (1.5%), a wider cell (where the site was the same) by 0.02 eV (1.1%), and more held layers by 0.04 eV (2.2%), where the percentages are of those energies' mean size. The film is taken to be this form of the crystal, though it may grow in another, or be amorphous.", "method": "Plane-wave PAW DFT in our DFT code. rev-vdW-DF2 made the structures and vibrations, from starts that learned potentials proposed, and r²SCAN+rVV10, optB88-vdW and RPBE are single points on those structures. optB88-vdW is close kin to rev-vdW-DF2, so their agreement shows little, and RPBE has no dispersion, so it binds large fragments too weakly. A star marks what is adsorbed. Each fragment is alone in its cell on a clean face, where a film that grows is crowded and rough. Energies are electronic, with no zero-point energy unless they say so. The slab is Ru32Si32, with its lowest 32 atoms held, in a cell of 0.97 nm² by 25 Å, with a dipole correction. Its k-mesh is 2×2 shifted for structures and 3×3 for energies, which are extrapolated from a Gaussian smearing of 0.2 eV. Each energy had a search for lower electronic states. rev-vdW-DF2's also tested for a magnet, and the other methods have spin only where it found one. Wavenumbers are with the slab held still, so by the reduced mass the stretch of a bond to one of its atoms is too low, by up to about half where that atom is much the lighter. Reactants and products are each at their lowest found, and apart, from runs that aren't among those timed here. Free molecules and solids were relaxed in rev-vdW-DF2 too, in cells and meshes of their own, and each method has one cutoff for them and the slab. Atoms count as bonded within 1.22 times the sum of their covalent radii plus 0.1 Å, and hollows of different stacking aren't told apart.", "search": "The learned potential PET-MAD began 18 scans and 40 guesses with the bonds half made, and refined the lowest, which it also tried at 24 other places. Another learned potential climbed from 32 copies of the lowest tops. DFT tried 4 of the lowest paths, and a lower one may exist. Moves between sites and conformers are taken to be faster than the step. One calculator jumped between all these structures, which is the likely cause of any warning on its trajectory's energy.", "known_errors": ["Against 15 barriers of small molecules on Ru, Rh, Ir and NiAl, derived from measurements (three are those of functionals that match molecular beams, one of them RPBE), the mean absolute error was 0.41 eV (46% of the mean size) in rev-vdW-DF2, 0.50 (55%) in r²SCAN+rVV10, 0.35 (39%) in optB88-vdW and 0.16 (18%) in RPBE. On average rev-vdW-DF2 put the 7 from the gas 0.56 eV (77%) too low, the 5 splittings on the surface 0.29 eV (31%) too low and the 3 recombinations 0.28 eV (22%) too high. In rev-vdW-DF2, 29 differences between them of over 0.2 eV (0.87 on average) were 58% off, and 86% had the right sign. So rev-vdW-DF2 missed our pass mark (0.2 eV and 25%, with differences under 50% off and 85% right in sign). RPBE met it. Trends between faces are barely tested. No measured case had a halogen, a precursor or a large ligand, or was on Mo or a silicide.", "A random 162 steps were searched again on PET-MAD alone, about three times as hard and from another seed. In rev-vdW-DF2 its top was over 0.1 eV lower (about 14% of a typical barrier) in 24, and that much higher in 11. Only 10 of the lower ones were converged saddles that lead to the products, and those were at most 0.5 eV lower.", "As a test of the program alone, VASP made r²SCAN+rVV10 single points on the same structures for 1099 steps of smaller fragments without spin. Its barriers differed from our DFT code's by a mean 0.004 eV (0.6% of their mean size), and by at most 0.03."], "outcome": "The top is a saddle that was converged on DFT's forces, with a negative curvature along its mode. DFT relaxations from its two sides gave the structures before and after it. Those could stop at 0.05 eV/Å, so either may be a shelf and no true minimum.", "top_above_the_reactants_eV": {"rev-vdW-DF2": 0.61, "r²SCAN+rVV10": 0.73, "optB88-vdW": 0.58, "RPBE": 0.84, "range": "0.26 eV, 38% of their mean size (0.15 eV without RPBE)"}, "top_above_the_free_molecule_eV": {"rev-vdW-DF2": -0.72, "r²SCAN+rVV10": -0.74, "optB88-vdW": -0.77, "RPBE": 0.68, "range": "1.45 eV, 199% of their mean size (0.05 eV without RPBE)", "signs": "differ, but only by RPBE's"}, "reaction_energy_eV": {"rev-vdW-DF2": -0.32, "r²SCAN+rVV10": -0.33, "optB88-vdW": -0.29, "RPBE": -0.03, "range": "0.30 eV, 124% of their mean size (0.04 eV without RPBE)", "signs": "too near zero to tell"}, "rates": {"about": "By transition-state theory, at kT/h over the highest in free energy of the top and the two sides, with no tunnelling, diffusion or count of equivalent paths. Where two fragments meet, a constant is per site, and is to be multiplied by both coverages. The adsorbate's atoms vibrate harmonically on a rigid slab, with imaginary modes and those under 50 cm⁻¹ raised to that, which understates the entropy of what is loosely bound.", "°C": [200, 300, 400], "forward": {"rev-vdW-DF2_zero_point_change_to_the_top_eV": -0.17, "rev-vdW-DF2_prefactor_over_the_top_at_300_°C_per_s": "1.0e+12", "log10_rate_constant_per_s": {"rev-vdW-DF2": [7.4, 8.2, 8.8], "r²SCAN+rVV10": [6.1, 7.1, 7.9], "optB88-vdW": [7.6, 8.4, 9.0], "RPBE": [4.8, 6.1, 7.0], "range": [2.8, 2.3, 2.0], "range_without_RPBE": [1.5, 1.3, 1.1]}}, "backward": {"rev-vdW-DF2_zero_point_change_to_the_top_eV": -0.04, "rev-vdW-DF2_prefactor_over_the_top_at_300_°C_per_s": "4.0e+12", "log10_rate_constant_per_s": {"rev-vdW-DF2": [3.2, 4.8, 6.0], "r²SCAN+rVV10": [1.8, 3.7, 5.0], "optB88-vdW": [3.8, 5.3, 6.4], "RPBE": [3.7, 5.3, 6.4], "range": [2.0, 1.6, 1.4], "range_without_RPBE": [2.0, 1.6, 1.4]}}, "from_the_gas": {"about": "Of an ideal gas that is trapped at every collision, and then either leaves or takes this step, on 15 sites a nm².", "collisions_per_site_and_s_at_10_Pa": [8700.0, 7900.0, 7300.0], "log10_chance_per_collision": {"rev-vdW-DF2": [0.0, 0.0, -0.2], "r²SCAN+rVV10": [0.0, 0.0, -0.1], "optB88-vdW": [0.0, 0.0, -0.1], "RPBE": [-12.3, -11.1, -10.2], "range": [12.3, 11.1, 10.1], "range_without_RPBE": [0.0, 0.0, 0.1]}}}, "in_rev-vdW-DF2": {"apart": {"HMe-amd*": "N to 1 Ru", "Me-amd*": "N to 1 Ru (×2)", "H*": "H to 1 Ru"}, "along_the_path": {"before": {"eV_against_the_top_on_the_structures_mesh": -0.5, "parting_N11–H12_Å": 1.04, "bonded": "N to 1 Si"}, "top": {"eV_against_the_top_on_the_structures_mesh": 0.0, "parting_N11–H12_Å": 1.4, "bonded": "N to 1 Si; N to 1 Ru; H to 1 Ru"}, "after": {"eV_against_the_top_on_the_structures_mesh": -0.91, "parting_N11–H12_Å": 3.08, "bonded": "N to 1 Si; N to 1 Ru; H to 1 Ru"}}, "at_the_top": {"bonds_to_the_slab_Å": {"N5–Si(s)": [1.88], "N11–Ru(s)": [2.28], "H12–Ru(s)": [1.89]}, "own_bonds_Å": {"C1–N5": 1.46, "N5–C6": 1.33, "C6–C7": 1.5, "C6–N11": 1.36, "N11–C13": 1.47}, "bader_charge_e": -0.43, "bader_charges_e": {"C1": 0.32, "N5": -1.39, "C6": 1.0, "C7": 0.02, "N11": -1.05, "C13": 0.32}, "work_function_eV": {"clean": 5.14, "with_it": 3.44}, "d_band_centre_of_the_bonded_atoms_when_clean_eV": -1.33, "largest_move_of_a_slab_atom_Å": 0.44, "wavenumbers_cm-1": "1169i 57 87 102 126 145 183 206 234 235 255 322 358 411 517 552 596 794 853 919 972 1007 1035 1087 1098 1114 1135 1162 1347 1365 1378 1407 1412 1426 1432 1438 1446 1457 1518 2903 2917 2941 2964 2984 2993 2994 3022 3059", "structure_Å": "C1 0.00 0.00 3.07; H2 0.88 0.15 2.42; H3 0.10 0.66 3.95; H4 0.00 -1.06 3.39; N5 -1.19 0.33 2.29; C6 -2.36 0.51 2.90; C7 -2.52 0.19 4.36; H8 -3.54 -0.15 4.57; H9 -1.82 -0.59 4.66; H10 -2.32 1.08 4.98; N11 -3.38 1.03 2.17; H12 -2.83 2.09 1.44; C13 -4.58 1.44 2.91; H14 -4.34 1.90 3.88; H15 -5.12 2.18 2.31; H16 -5.26 0.58 3.06; Si(s) -1.06 0.53 0.43; Ru(s) -3.61 0.51 -0.03; Ru(s) -2.04 2.91 -0.07"}}, "notes": ["No barrier was sought between the gas and its adsorbed state."], "run_times": ["a search for a fragment's poses with the learned potential PET-MAD (80 atoms): 485 s on 16 vCPUs (AMD EPYC).", "a search for a step's saddles with the learned potential PET-MAD (80 atoms): 919 s on 16 vCPUs (AMD EPYC).", "rev-vdW-DF2 search for a saddle and its ends in our DFT code, with the learned potential PET-MAD choosing the steps, 2 runs (80 atoms): 280 to 734 s each on 16 vCPUs (AMD EPYC, Intel Xeon).", "rev-vdW-DF2 relaxation of a slab in our DFT code (64 atoms): 22 s on 16 vCPUs (AMD EPYC).", "rev-vdW-DF2 single point on a slab in our DFT code, with a search for lower electronic states, 3 runs (64 to 80 atoms): 13 to 210 s each on 16 vCPUs (AMD EPYC).", "r²SCAN+rVV10 single point on a slab in our DFT code, with a search for lower electronic states, 2 runs (64 to 80 atoms): 79 to 97 s each on 16 vCPUs (AMD EPYC).", "optB88-vdW single point on a slab in our DFT code, with a search for lower electronic states, 2 runs (64 to 80 atoms): 22 to 34 s each on 16 vCPUs (AMD EPYC).", "RPBE single point on a slab in our DFT code, with a search for lower electronic states, 2 runs (64 to 80 atoms): 19 to 52 s each on 16 vCPUs (AMD EPYC, Intel Xeon).", "searches for saddles and their ends with a learned potential, and not DFT (80 atoms): 18 s on one shared H100.", "rev-vdW-DF2 force constants of an adsorbate by finite differences in our DFT code, 3 runs (80 atoms): 339 to 568 s each on 16 vCPUs (AMD EPYC, Intel Xeon)."]}